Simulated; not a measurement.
{"formula": "TbBi", "space_group": "Fm-3m", "property": "Bader charges", "method": {"name": "r²SCAN+rVV10, with Bader's analysis of the density", "program": "our DFT code", "known_error": "In our tests on ten compounds of lanthanides with 4f in the core, our DFT code's charge on the lanthanide was 0.03 to 0.08 e higher than VASP's, and no other element's differed by more."}, "notes": ["A Bader charge is not an oxidation state: in a salt it's usually smaller, and in an alloy it also counts how the atoms share the space.", "Our own script averages the atoms' charges, and gives any maximum of the density on a bond between two like atoms of a non-metal or metalloid to those atoms.", "Electrons between the atoms, as in an electride, count as an atom's unless the density has a maximum there.", "The values leave out spin–orbit coupling.", "The remaining notes are on the crystal's structure and ground state.", "Tb is calculated as trivalent, with its 4f electrons held in the core, so their moment and levels are left out. Its PAW file is pslibrary's, regenerated with an added f projector that was set by agreement with VASP.", "The ground state's values with spin–orbit coupling are our DFT code's without it, plus the changes that VASP finds in r²SCAN, since our DFT code can't add it with our PAW files that hold 4f electrons in the core."], "structure": {"cell": {"a": 6.292}, "sites": [["Tb", "4a", 0, 0, 0], ["Bi", "4b", 0.5, 0.5, 0.5]], "relaxed_in": "r²SCAN+rVV10", "starting_structure": "a measured one from the Crystallography Open Database"}, "values": {"mean_charges_e": {"Tb": 1.59, "Bi": -1.59}, "mean_basin_volumes_Å3": {"Tb": 19.3, "Bi": 43.0}}, "ground_state": {"method": "r²SCAN+rVV10", "program": "our DFT code", "energy_above_hull_meV_per_atom": 0, "magnetic_order_without_4f_moments": "none"}, "run_times": {"this_property": ["Our DFT code, r²SCAN+rVV10 single point with Bader charges (2 atoms, 15×15×15 k-mesh): 7 s on 4 vCPUs (AMD EPYC)."]}}